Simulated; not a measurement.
{"formula": "Ba2BeP2", "space_group": "Ibam", "property": "effective masses", "method": {"name": "r²SCAN+rVV10 without spin–orbit coupling or phonons, as the bare bands' conductivity masses, averaged over each edge's carriers at 300 K", "program": "The DFT code and BoltzTraP2 26.3.1", "known_error": "In our tests against HSE06 with spin–orbit coupling, r²SCAN's mean masses were 8% off for the electrons of 12 semiconductors and 13% off for the holes of nine, which were mostly too light."}, "notes": ["A carrier's mass is the harmonic mean over directions.", "The distance to the next band is the least at one k-point, among the states within 0.1 eV of the edge.", "Values are capped at 50 mₑ. A heavier mass is only rough, and the interpolation's noise can make it far too light.", "Coordinates of k are in the reciprocal axes of the conventional cell."], "caution": "The crystal's structure or ground state is in some doubt; see the notes after the results.", "structure": {"cell": {"a": 6.646, "b": 13.024, "c": 6.109}, "sites": [["Ba", "8j", 0.1952, 0.3609, 0], ["Be", "4a", 0, 0, 0.25], ["P", "8j", 0.1818, 0.0976, 0]], "relaxed_in": "r²SCAN+rVV10", "starting_structure": "a calculated one, made by putting other elements into a structure from the Materials Project or the Crystallography Open Database and relaxing it with the learned potential PET-OMat"}, "values": {"electron_mass_mₑ": 0.37, "electron_masses_by_direction_mₑ": {"along c": 0.18, "along a": 0.7, "along b": 0.94}, "electron_density_of_states_mass_mₑ": 0.47, "effective_density_of_conduction_states_at_300_K_per_cm3": 8e+18, "conduction_bottom_at": "zone-boundary point k = (0, 1, 0)", "distance_to_the_next_conduction_band_eV": 0.21, "hole_mass_mₑ": 0.54, "hole_masses_by_direction_mₑ": {"along c": 0.2, "along a": 1.6, "along b": "over 50"}, "hole_density_of_states_mass_mₑ": 2.9, "effective_density_of_valence_states_at_300_K_per_cm3": 1.3e+20, "valence_top_at": "zone-boundary point k = (0.5, 0.5, 0)", "distance_to_the_next_valence_band_eV": 0.04}, "ground_state": {"method": "r²SCAN+rVV10", "program": "dft", "energy_above_hull_meV_per_atom": 0, "magnetic_order": "none"}, "notes_on_the_results": {"notes": ["Holes, whose edge lies at the zone-boundary point k = (0.5, 0.5, 0): 0.20 mₑ along c, 1.59 along a and over 80 along b, with a harmonic mean of 0.54. Their density-of-states mass, with all bands and valleys, is 2.93 mₑ. At the edge's own wavevector, the next band lies 0.69 eV lower. Among the states within 0.1 eV of the edge, that vertical distance falls to about 0.04 eV.", "The remaining notes are on the crystal's structure and ground state.", "At its size, the gap in r²SCAN+rVV10 is typically 20 to 40% too narrow, by our tests, and can be under half the real one."]}, "run_times": {"this_property": ["r²SCAN+rVV10 single point with band energies, 6 runs (10 atoms, 96 k-points): from 5 s (bands at 40 k-points) to 14 s (bands at 320 k-points) on 16 vCPUs (AMD EPYC), summing to 61 s.", "r²SCAN+rVV10 single point with band energies (10 atoms, 96 k-points, bands at 1 k-point): 8 s on 4 vCPUs (AMD EPYC).", "BoltzTraP2, band interpolation and Boltzmann transport (10 atoms, 5 bands, 734 irreducible k-points): 17 s on 4 vCPUs (Intel Xeon).", "Together these used 18 vCPU-minutes."]}}